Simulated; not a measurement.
{"formula": "PtRuO4", "space_group": "I4_1md", "property": "band gap", "method": {"name": "HSE06, without phonons or spin–orbit coupling", "program": "dft", "known_error": "In our one test on a magnet of a 4d or 5d metal HSE06's gap was about 2 eV wider than the measured one, and in 44 magnetic insulators of 3d metals it missed by 0.7 eV on average."}, "notes": ["HSE06's band edges were sought on its k-mesh, at points where the ground state's bands lie at or near their edges, and where its own levels pointed to a narrower gap. So a place that symmetry doesn't fix is usually taken from those bands, and is only rough.", "HSE06 with spin–orbit coupling isn't set up here for magnets.", "Spin–orbit coupling, which is left out, may change this gap.", "Coordinates of k are in the reciprocal axes of the conventional cell.", "The remaining notes are on the crystal's structure and ground state.", "The magnetic orders were compared without spin–orbit coupling, which is strong on Ru, and can change which is lowest.", "r²SCAN can choose the wrong magnetic order, or give one to a crystal that really has none."], "caution": "Some of these results are doubtful; see the notes after them.", "values": {"band_gap_eV": 1.48, "gap_type": "indirect", "valence_top_at": "near k = (0.54, 0, 0)", "conduction_bottom_at": "near k = (0.2, 0, 0.38)", "least_direct_gap_eV": 1.91, "least_direct_gap_at": "near k = (0.38, 0, 0)", "band_gap_with_spin_orbit_eV": null}, "structure": {"cell": {"a": 6.399, "c": 6.276}, "sites": [["Pt", "4a", 0, 0, 0], ["Ru", "4a", 0, 0, 0.4962], ["O", "8b", 0, 0.3058, 0.5008], ["O", "8b", 0, 0.3104, 0.9954]], "relaxed_in": "r²SCAN", "starting_structure": "a calculated one from the Alexandria database"}, "ground_state": {"method": "r²SCAN", "program": "dft", "energy_above_hull_meV_per_atom": 0, "band_gap_eV": 0.14, "band_gap_with_spin_orbit_eV": 0.14, "magnetic_order": "antiferromagnetic"}, "notes_on_the_results": {"notes": ["HSE06 can hold up moments and open a false gap in a compound of a 4d or 5d metal that is really a metal, as many ruthenates and molybdates are."]}, "run_times": {"this_property": ["HSE06 single point with band energies (12 atoms, 4×4×4 k-mesh, bands at 4 k-points, spin-polarised): 36 s on 16 vCPUs (AMD EPYC)."]}}